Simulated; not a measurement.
{"formula": "TlH2AsO4", "space_group": "I-42d", "property": "electric field gradients and quadrupole couplings", "method": {"name": "r²SCAN", "program": "dft", "known_error": "In our tests on 74 crystals, 83 quadrupole couplings of various elements lay typically 10% from the measured ones, and within 25% four times in five, though small ones can be far off."}, "notes": ["The gradients are for atoms at rest. Vzz is the tensor's principal value of largest size. A coupling is the size of eQVzz/h, for the isotope's tabulated quadrupole moment Q (Stone, IAEA, INDC(NDS)-0833, 2021).", "Spin–orbit coupling is left out, which can move the gradients at and beside Tl. In our tests it moved some heavy elements' by next to nothing, and Bi's in Bi₂Se₃ by over half.", "We haven't compared a gradient at Tl with measurement, so the known error doesn't cover it.", "Our tests had no ²H. Where water or a CH₃, NH₃ or NH₄ group turns, a measured coupling is an average, and can be far smaller.", "The remaining notes are on the crystal's structure and ground state.", "The gap in r²SCAN is typically 20 to 30% too narrow, by our tests.", "With spin–orbit coupling a gap in r²SCAN is usually too narrow, so it needn't be nearer the real one than the gap without."], "caution": "The crystal's structure or ground state is in some doubt; see the notes after the results.", "values": {"sites": {"Tl": {"Vzz_1e21_V_per_m2": -2.97, "asymmetry": 0.0}, "H": {"Vzz_1e21_V_per_m2": 0.45, "asymmetry": 0.18, "isotope": "2H", "quadrupole_coupling_size_MHz": 0.031, "highest_NQR_line_MHz": 0.025}, "As": {"Vzz_1e21_V_per_m2": 1.19, "asymmetry": 0.0, "Vzz_axis": "along c", "isotope": "75As", "quadrupole_coupling_size_MHz": 8.91, "highest_NQR_line_MHz": 4.46}, "O": {"Vzz_1e21_V_per_m2": 12.5, "asymmetry": 0.49, "isotope": "17O", "quadrupole_coupling_size_MHz": 7.73, "highest_NQR_line_MHz": 2.22}}}, "structure": {"cell": {"a": 7.715, "c": 7.434}, "sites": [["Tl", "4a", 0, 0, 0], ["H", "8d", 0.3506, 0.25, 0.125], ["As", "4b", 0, 0, 0.5], ["O", "16e", 0.0942, 0.6539, 0.8801]], "relaxed_in": "r²SCAN", "starting_structure": "a calculated one, made by putting other elements into a structure from the Materials Project or the Crystallography Open Database and relaxing it with the learned potential PET-OMat"}, "ground_state": {"method": "r²SCAN", "program": "dft", "energy_above_hull_meV_per_atom": 13, "magnetic_order": "none"}, "notes_on_the_results": {"notes": ["By Löwdin's projections, As's p orbital along the axis of Vzz holds 0.67 electrons, and the two across it 0.65 each on average. These counts move charge from anions to cations, so they compare only between sites with like neighbours, and to about 0.03 electron. In our tests an imbalance of under 0.2 electron followed the gradient poorly.", "The remaining notes are on the crystal's structure and ground state.", "The crystal lies 13 meV per atom above another structure of this formula, one built by analogy with a form of KH₂AsO₄, in space group Fdd2."]}, "run_times": {"this_property": ["r²SCAN single point with electric field gradients (16 atoms, 192 k-points): 21 s on 4 vCPUs (Intel Xeon).", "r²SCAN single point (16 atoms, 192 k-points): 32 s on 4 vCPUs (Intel Xeon).", "Together these used 3.5 vCPU-minutes."]}}